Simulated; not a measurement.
{"material": "amorphous SiO₂/largely crystalline HfO₂ with an oxide layer of 75% La and 25% Hg", "family": "dipole layers between amorphous silica and largely crystalline hafnia", "design": {"dopant": "La", "codopant": "Hg", "share": 25}, "added_cations_1e14_per_cm2": {"Hg": 1.81, "La": 5.44}, "method": "Learned potentials made this structure. NEP89 quenched the two films, and PET-MAD relaxed them, and then, with every mass set to 25 u, melted the middle of the stack at 5000 K, held it at 3200 K for 4.5 ps, cooled it to 1400 K in 9 ps and then to 100 K, and relaxed it. r²SCAN at 500 eV (PAW, Γ point, dipole correction) then relaxed it for up to 12 steps, towards 0.12 eV/Å. Atoms tagged 0 stayed where the potentials put them, and those tagged 2 moved as one body. The undoped stacks' and crystalline oxides' values were calculated beforehand in the DFT code, with the same PAW files. A threshold shift is the vacuum step of a blank, which is the same stack with a layer of HfO₂, less this stack's.", "check_against_measurements": "This method missed its check: for six elements, differences between mean shifts were 0.32 V off, where 0.25 was allowed and predicting no change gives 0.44. That supports a large change's direction, and not its size. The other quantities are unchecked. No measured shift was compared for Hg.", "limits": "There is no silicon channel, gate metal or fixed charge, and the layer was put at the interface by hand. The potentials have no explicit long-range electrostatics. PET-MAD's energies favour large dipoles more than r²SCAN's do, so it probably exaggerates differences between layers. The slab's free faces can set its gap. The melt's height is fixed by an assumed volume for each oxide, which the added thickness mostly repeats.", "note": "This is one small glass. Its step scatters from glass to glass by 0.6 to 1.2 V, depending on the layer, so only the mean of many is a prediction. A state's shares are as the DFT code divides it among the atoms, and another division would give other shares.", "zero_of_the_shifts": "The blank only adds HfO₂ to HfO₂, which should shift nothing, yet its vacuum step lies 0.26 ± 0.05 V from that of the stack with no layer, for an unknown cause. So the zero of these shifts is unsure by about that much, and those from the blank were mostly more negative than the measured ones.", "threshold_shift_of_all_cells_V": {"mean": -0.756, "standard_error": 0.068, "cells": 102, "mean_from_the_stack_with_no_layer": -0.483}, "r2SCAN": {"vacuum_step_hafnia_less_silica_eV": -1.031, "slab_gap_eV": 1.79, "highest_filled_state_shares": {"O": 0.84, "Si": 0.0, "Hf": 0.03, "La": 0.02, "Hg": 0.11}, "lowest_empty_state_shares": {"O": 0.5, "Si": 0.02, "Hf": 0.03, "La": 0.01, "Hg": 0.45}, "threshold_shift_V": -0.613, "largest_force_left_eV_per_angstrom": 0.453, "dopants": {"Hg": {"effective_coordination_number": 3.48, "oxygen_bond_angstrom": 2.233, "share_of_its_oxygens_on_Si": 0.29, "share_of_its_oxygens_on_Hf": 0.86}, "La": {"effective_coordination_number": 5.2, "oxygen_bond_angstrom": 2.419, "share_of_its_oxygens_on_Si": 0.21, "share_of_its_oxygens_on_Hf": 0.82}}, "Si_O_Si_bridges": 43, "oxygens_on_one_Si": 10, "O_O_bonds": 0}, "structure_from_the_learned_potentials": {"cell_angstrom": [10.5, 10.5, 29.0], "elements": "O Si Si O O Si Si O O Si O O Si O O O O O Si O O O O O O O O O Si O O Si O O O Si Si O O O Si O O O Si O O Si O O Si Si Si O Si O O O O Si O O Si Si Si O Si Si O O O O O O Hf O Hf Hf O O O O Hf Hf O Hf O O O O O O Hf Hf O O Hf Hf O O Hf O O Hf Hf O O O O Hf Hf O O Hf O O Hf O O O O O Hf O O Hf O Hf O Hf O O O O Hf O O O Hf O O O O Hf O O O La La O O Hg O La O O La Hg La O La O O", "tags": "0111010000010110100011110101010100000000111101111010001110010101110110011122112221212211122212112211221222211112112111221212121112222212112211211111111111111111111", "positions_angstrom": [[0.079, 10.281, 7.438], [8.839, 0.062, 18.861], [6.974, 5.856, 10.39], [1.037, 3.634, 9.602], [1.404, 2.57, 7.234], [6.954, 3.173, 8.89], [5.028, 10.358, 6.802], [2.867, 2.865, 5.124], [10.083, 4.404, 7.458], [9.795, 4.608, 5.846], [2.537, 8.238, 8.207], [8.326, 2.911, 9.682], [1.362, 2.436, 5.613], [10.371, 10.003, 12.325], [4.075, 0.929, 10.572], [9.0, 10.304, 5.279], [6.942, 7.358, 9.746], [5.268, 10.115, 8.382], [1.043, 3.939, 8.034], [8.203, 4.44, 5.495], [8.549, 9.306, 9.166], [5.69, 5.76, 11.418], [10.013, 2.732, 11.648], [0.792, 8.94, 10.006], [4.459, 1.349, 6.499], [2.444, 9.498, 12.226], [0.972, 0.906, 5.222], [3.138, 5.951, 11.757], [0.024, 10.211, 5.801], [0.831, 4.869, 11.903], [4.045, 9.175, 6.27], [3.648, 2.056, 11.683], [6.815, 3.069, 7.278], [0.403, 8.743, 5.28], [2.076, 5.134, 7.639], [9.358, 0.05, 8.49], [3.682, 5.298, 7.861], [0.218, 3.483, 5.086], [10.279, 6.094, 5.397], [7.656, 1.917, 5.16], [4.295, 5.104, 10.991], [0.867, 7.454, 12.168], [8.288, 5.594, 11.237], [2.064, 2.389, 11.654], [0.621, 7.326, 6.02], [3.969, 5.327, 9.428], [4.329, 5.802, 17.888], [5.414, 0.493, 9.753], [6.322, 9.924, 10.556], [2.228, 7.192, 5.809], [1.01, 9.13, 11.655], [4.264, 2.882, 5.97], [7.805, 0.562, 6.024], [8.265, 0.832, 7.569], [9.004, 1.869, 10.727], [6.015, 1.964, 9.422], [6.627, 4.724, 9.246], [6.435, 10.212, 6.02], [4.238, 3.925, 7.228], [1.596, 6.214, 11.395], [4.31, 6.599, 7.108], [1.323, 6.467, 9.822], [3.308, 7.849, 6.818], [0.892, 3.384, 11.196], [1.148, 7.803, 8.903], [9.892, 0.96, 9.699], [7.058, 3.302, 5.708], [7.489, 8.788, 10.326], [4.327, 3.522, 11.337], [5.545, 3.432, 5.091], [0.199, 7.421, 7.604], [8.066, 1.084, 11.752], [9.854, 9.46, 18.173], [1.129, 2.257, 17.462], [4.238, 3.779, 22.388], [0.356, 3.782, 23.863], [5.174, 5.546, 19.646], [2.75, 6.86, 16.959], [5.653, 5.534, 21.905], [3.124, 5.528, 22.1], [2.798, 0.277, 23.911], [6.658, 3.89, 16.361], [6.902, 2.028, 23.489], [0.629, 9.036, 19.718], [8.375, 5.529, 22.101], [6.902, 9.027, 23.489], [2.124, 8.395, 18.418], [3.467, 1.946, 18.642], [6.754, 6.852, 19.244], [8.047, 7.277, 23.912], [5.607, 3.782, 23.86], [5.651, 2.031, 21.903], [7.532, 3.04, 17.836], [1.653, 9.026, 23.49], [0.674, 9.938, 15.908], [9.696, 3.776, 20.308], [1.652, 5.528, 23.491], [4.239, 7.279, 22.39], [7.728, 8.506, 16.542], [2.147, 4.962, 16.19], [1.652, 2.028, 23.489], [0.357, 0.281, 23.862], [4.971, 9.024, 18.128], [9.49, 3.779, 22.389], [9.489, 7.28, 22.389], [0.356, 7.283, 23.865], [0.402, 2.032, 21.905], [0.958, 5.145, 18.539], [4.423, 7.312, 20.334], [0.144, 1.447, 15.873], [9.811, 5.586, 19.422], [3.125, 9.028, 22.101], [9.202, 8.551, 14.333], [9.835, 8.411, 16.251], [8.048, 0.277, 23.911], [0.873, 7.101, 15.978], [0.054, 5.209, 16.499], [4.114, 3.844, 20.31], [2.797, 7.275, 23.913], [3.124, 2.03, 22.1], [9.024, 0.898, 14.79], [8.374, 9.029, 22.1], [5.953, 8.673, 19.776], [2.798, 3.778, 23.914], [1.801, 0.157, 19.692], [9.488, 0.279, 22.387], [10.082, 3.453, 15.538], [5.141, 2.133, 19.7], [9.524, 6.811, 17.647], [4.238, 0.279, 22.388], [5.606, 0.283, 23.861], [0.403, 5.533, 21.906], [8.374, 2.03, 22.099], [5.606, 7.282, 23.864], [3.367, 10.263, 18.395], [0.403, 9.032, 21.905], [6.085, 1.575, 18.043], [6.614, 10.287, 14.092], [6.903, 5.528, 23.49], [5.653, 9.032, 21.906], [3.786, 0.36, 16.51], [6.474, 3.831, 19.35], [8.048, 3.778, 23.913], [8.49, 10.17, 13.268], [9.696, 0.244, 20.236], [8.874, 4.542, 17.86], [9.898, 7.418, 20.302], [7.248, 6.277, 16.842], [6.291, 10.233, 16.32], [1.824, 1.676, 14.9], [8.973, 5.878, 15.217], [8.25, 3.348, 14.354], [3.596, 7.983, 15.697], [3.144, 2.851, 16.358], [8.805, 1.33, 17.833], [7.405, 9.948, 19.215], [9.165, 6.649, 13.01], [6.211, 2.147, 13.358], [2.681, 9.943, 14.49], [8.104, 8.543, 11.805], [1.249, 2.575, 19.68], [4.611, 0.146, 20.182], [4.124, 1.577, 13.152]]}, "structure_after_r2SCAN": {"cell_angstrom": [10.5, 10.5, 29.0], "elements": "O Si Si O O Si Si O O Si O O Si O O O O O Si O O O O O O O O O Si O O Si O O O Si Si O O O Si O O O Si O O Si O O Si Si Si O Si O O O O Si O O Si Si Si O Si Si O O O O O O Hf O Hf Hf O O O O Hf Hf O Hf O O O O O O Hf Hf O O Hf Hf O O Hf O O Hf Hf O O O O Hf Hf O O Hf O O Hf O O O O O Hf O O Hf O Hf O Hf O O O O Hf O O O Hf O O O O Hf O O O La La O O Hg O La O O La Hg La O La O O", "tags": "0111010000010110100011110101010100000000111101111010001110010101110110011122112221212211122212112211221222211112112111221212121112222212112211211111111111111111111", "positions_angstrom": [[0.079, 10.281, 7.438], [8.996, -0.534, 18.527], [6.969, 5.866, 10.236], [1.055, 3.612, 9.603], [1.404, 2.57, 7.234], [6.923, 3.164, 8.873], [5.028, 10.358, 6.802], [2.867, 2.865, 5.124], [10.083, 4.404, 7.458], [9.795, 4.608, 5.846], [2.537, 8.238, 8.207], [8.286, 2.922, 9.698], [1.362, 2.436, 5.613], [10.526, 9.987, 12.274], [4.189, 0.94, 10.739], [9.0, 10.304, 5.279], [6.87, 7.37, 9.61], [5.268, 10.115, 8.382], [1.043, 3.939, 8.034], [8.203, 4.44, 5.495], [8.558, 9.268, 9.071], [5.777, 5.784, 11.375], [10.016, 2.789, 11.638], [0.769, 8.934, 9.955], [4.459, 1.349, 6.499], [2.608, 9.377, 12.063], [0.972, 0.906, 5.222], [3.227, 6.01, 11.796], [0.024, 10.211, 5.801], [0.913, 4.888, 11.891], [4.045, 9.175, 6.27], [3.706, 2.176, 11.711], [6.815, 3.069, 7.278], [0.403, 8.743, 5.28], [2.076, 5.134, 7.639], [9.358, 0.05, 8.49], [3.682, 5.298, 7.861], [0.218, 3.483, 5.086], [10.279, 6.094, 5.397], [7.656, 1.917, 5.16], [4.352, 5.176, 10.96], [0.953, 7.46, 12.156], [8.358, 5.549, 10.917], [2.104, 2.417, 11.688], [0.621, 7.326, 6.02], [3.963, 5.426, 9.424], [4.653, 5.286, 17.533], [5.425, 0.482, 9.756], [6.39, 9.932, 10.535], [2.228, 7.192, 5.809], [1.138, 9.109, 11.556], [4.264, 2.882, 5.97], [7.805, 0.562, 6.024], [8.265, 0.832, 7.569], [9.007, 1.909, 10.721], [5.999, 1.95, 9.404], [6.54, 4.71, 9.165], [6.435, 10.212, 6.02], [4.238, 3.925, 7.228], [1.695, 6.234, 11.38], [4.31, 6.599, 7.108], [1.37, 6.464, 9.822], [3.308, 7.849, 6.818], [0.932, 3.393, 11.192], [1.155, 7.782, 8.879], [9.858, 0.941, 9.736], [7.058, 3.302, 5.708], [7.497, 8.752, 10.197], [4.35, 3.59, 11.224], [5.545, 3.432, 5.091], [0.199, 7.421, 7.604], [8.105, 1.102, 11.795], [9.969, 8.805, 17.89], [1.286, 1.794, 17.14], [4.416, 3.215, 22.041], [0.534, 3.218, 23.516], [5.391, 4.97, 19.358], [2.997, 6.26, 16.738], [5.831, 4.97, 21.558], [3.302, 4.965, 21.753], [2.976, -0.286, 23.564], [6.806, 3.079, 15.804], [7.079, 1.464, 23.142], [0.787, 8.462, 19.435], [8.553, 4.965, 21.754], [7.08, 8.463, 23.142], [2.278, 7.839, 18.104], [3.667, 1.369, 18.269], [6.988, 6.26, 18.966], [8.225, 6.713, 23.566], [5.785, 3.218, 23.514], [5.829, 1.468, 21.556], [7.697, 2.376, 17.394], [1.831, 8.462, 23.143], [0.597, 9.47, 15.662], [9.871, 3.216, 19.93], [1.83, 4.964, 23.144], [4.417, 6.715, 22.043], [7.781, 7.818, 16.178], [2.421, 4.447, 15.946], [1.83, 1.464, 23.142], [0.534, -0.282, 23.515], [5.092, 8.408, 17.864], [9.668, 3.215, 22.042], [9.666, 6.716, 22.042], [0.534, 6.719, 23.518], [0.58, 1.469, 21.558], [1.092, 4.679, 18.184], [4.606, 6.73, 19.978], [0.303, 1.009, 15.612], [9.897, 5.004, 19.056], [3.303, 8.464, 21.754], [9.303, 8.215, 14.103], [9.902, 7.841, 16.045], [8.226, -0.286, 23.564], [0.984, 6.587, 15.621], [0.323, 4.65, 16.176], [4.305, 3.28, 19.946], [2.975, 6.712, 23.566], [3.302, 1.466, 21.753], [9.009, 0.809, 14.532], [8.552, 8.465, 21.754], [6.139, 8.084, 19.485], [2.976, 3.214, 23.567], [1.927, -0.382, 19.36], [9.666, -0.284, 22.04], [10.605, 3.024, 15.037], [5.316, 1.574, 19.346], [9.564, 6.165, 17.25], [4.415, -0.284, 22.041], [5.784, -0.281, 23.514], [0.581, 4.969, 21.559], [8.552, 1.466, 21.752], [5.784, 6.718, 23.517], [3.507, 9.701, 18.154], [0.581, 8.468, 21.558], [6.254, 0.95, 17.689], [6.746, 9.835, 13.866], [7.081, 4.964, 23.143], [5.831, 8.468, 21.559], [3.885, -0.312, 16.207], [6.644, 3.268, 18.848], [8.226, 3.214, 23.566], [8.692, 9.841, 13.127], [9.828, -0.347, 19.898], [9.074, 3.843, 17.39], [10.066, 6.829, 19.927], [7.293, 5.655, 16.561], [6.304, 9.574, 16.136], [1.978, 0.977, 14.619], [8.929, 5.185, 14.73], [8.516, 3.004, 14.197], [3.826, 7.324, 15.421], [3.358, 2.24, 15.888], [8.999, 0.715, 17.474], [7.544, 9.35, 18.797], [9.274, 6.34, 12.75], [6.222, 1.279, 13.071], [2.592, 9.135, 14.408], [8.214, 8.448, 11.614], [1.487, 2.081, 19.385], [4.783, -0.407, 19.843], [4.223, 1.958, 13.254]]}, "run_times": ["melt and quench of 2 cells with the learned potential PET-MAD, 64 runs (163 atoms): 2,840 to 6,545 s each on 4 vCPUs (AMD EPYC, Intel Xeon).", "r²SCAN relaxation, 112 runs (163 atoms): 130 to 1,193 s each on 16 vCPUs (AMD EPYC, Intel Xeon).", "HSE06 single point, 4 runs (163 atoms): 837 to 1,008 s each on 16 vCPUs (Intel Xeon)."]}